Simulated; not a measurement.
{"formula": "ZrAgIn", "space_group": "P-6m2", "property": "electric field gradients and quadrupole couplings", "method": {"name": "r²SCAN", "program": "dft", "known_error": "In our tests on 74 crystals, 83 quadrupole couplings of various elements lay typically 10% from the measured ones, and within 25% four times in five, though small ones can be far off."}, "notes": ["The gradients are for atoms at rest. Vzz is the tensor's principal value of largest size. A coupling is the size of eQVzz/h, for the isotope's tabulated quadrupole moment Q (Stone, IAEA, INDC(NDS)-0833, 2021). A site's number counts its element's sites in the structure's order.", "Spin–orbit coupling is left out, which can move the gradients at and beside In. In our tests it moved some heavy elements' by next to nothing, and Bi's in Bi₂Se₃ by over half."], "structure": {"cell": {"a": 4.734, "c": 9.566}, "sites": [["Zr", "1a", 0, 0, 0], ["Zr", "2g", 0, 0, 0.3322], ["Ag", "1d", "1/3", "2/3", 0.5], ["Ag", "2i", "2/3", "1/3", 0.1927], ["In", "1f", "2/3", "1/3", 0.5], ["In", "2h", "1/3", "2/3", 0.1584]], "relaxed_in": "r²SCAN", "starting_structure": "a calculated one, made by putting other elements into a structure from the Materials Project or the Crystallography Open Database and relaxing it with the learned potential PET-OMat"}, "values": {"sites": {"Zr1": {"Vzz_1e21_V_per_m2": -12.7, "asymmetry": 0.0, "isotope": "91Zr", "quadrupole_coupling_size_MHz": 54.0, "highest_NQR_line_MHz": 16.2}, "Zr2": {"Vzz_1e21_V_per_m2": -11.7, "asymmetry": 0.0, "isotope": "91Zr", "quadrupole_coupling_size_MHz": 49.7, "highest_NQR_line_MHz": 14.9}, "Ag1": {"Vzz_1e21_V_per_m2": 9.53, "asymmetry": 0.0}, "Ag2": {"Vzz_1e21_V_per_m2": 4.74, "asymmetry": 0.0}, "In1": {"Vzz_1e21_V_per_m2": 5.4, "asymmetry": 0.0, "Vzz_axis": "along c (towards a neighbouring Ag)", "isotope": "115In", "quadrupole_coupling_size_MHz": 101, "highest_NQR_line_MHz": 16.8}, "In2": {"Vzz_1e21_V_per_m2": 10.5, "asymmetry": 0.0, "Vzz_axis": "along c (towards a neighbouring In)", "isotope": "115In", "quadrupole_coupling_size_MHz": 196, "highest_NQR_line_MHz": 32.7}}}, "ground_state": {"method": "r²SCAN", "program": "dft", "energy_above_hull_meV_per_atom": 42, "magnetic_order": "none"}, "notes_on_the_results": {"notes": ["By Löwdin's projections, In1's p orbital along the axis of Vzz holds 0.95 electrons, and the two across it 0.97 each on average; In2's p orbital along the axis of Vzz holds 0.80 electrons, and the two across it 0.98 each on average. These counts move charge from anions to cations, so they compare only between sites with like neighbours, and to about 0.03 electron. In our tests an imbalance of under 0.2 electron followed the gradient poorly.", "At Zr1, Zr2, Ag1 and Ag2, a coarser mesh of k-points may change the gradient by up to a quarter, or by 0.04 × 10²¹ V/m² where it is small."]}, "run_times": {"this_property": ["r²SCAN single point with electric field gradients (9 atoms, 2,601 k-points): 23 s on 16 vCPUs (AMD EPYC).", "r²SCAN single point with electric field gradients (9 atoms, 1,372 k-points): 39 s on 4 vCPUs (AMD EPYC).", "r²SCAN single point (9 atoms, 726 k-points): 38 s on 4 vCPUs (AMD EPYC).", "Together these used 11 vCPU-minutes."]}}